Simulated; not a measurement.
{"formula": "Sm2PdGa12", "space_group": "P4/nbm", "property": "Bader charges", "method": {"name": "r²SCAN, with Bader's analysis of the density", "program": "our DFT code", "known_error": "In our tests on ten compounds of lanthanides with 4f in the core, our DFT code's charge on the lanthanide was 0.03 to 0.08 e higher than VASP's, and no other element's differed by more."}, "notes": ["Sites are numbered by element in the order of the structure's list, and are given only where an element's atoms differ by 0.05 e or more.", "A Bader charge is not an oxidation state: in a salt it's usually smaller, and in an alloy it also counts how the atoms share the space.", "Our own script averages the atoms' charges, and gives any maximum of the density on a bond between two like atoms of a non-metal or metalloid to those atoms.", "Electrons between the atoms, as in an electride, count as an atom's unless the density has a maximum there.", "The remaining notes are on the crystal's structure and ground state.", "Sm is calculated as trivalent, with its 4f electrons held in the core, so their moment and levels are left out. Its PAW file is pslibrary's, regenerated with an added f projector that was set by agreement with VASP."], "values": {"mean_charges_e": {"Sm": 1.48, "Pd": -0.97, "Ga": -0.17}, "charges_of_unlike_sites_e": {"Ga1": -0.61, "Ga2": -0.42, "Ga3": 0.1, "Ga4": -0.08}, "mean_basin_volumes_Å3": {"Sm": 20.0, "Pd": 19.4, "Ga": 18.5}}, "structure": {"origin_choice": 2, "cell": {"a": 6.064, "c": 15.315}, "sites": [["Sm", "4h", 0.75, 0.25, 0.2459], ["Pd", "2c", 0.75, 0.25, 0], ["Ga", "4g", 0.25, 0.25, 0.1871], ["Ga", "4g", 0.25, 0.25, 0.3455], ["Ga", "8m", 0.0003, 0.9997, 0.0894], ["Ga", "8m", 0.0807, 0.9193, 0.5696]], "relaxed_in": "r²SCAN", "starting_structure": "a calculated one from the Materials Project"}, "ground_state": {"method": "r²SCAN", "program": "our DFT code", "energy_above_hull_meV_per_atom": 0, "magnetic_order_without_4f_moments": "none"}, "run_times": {"this_property": ["Our DFT code, r²SCAN single point with Bader charges (30 atoms, 192 k-points): 39 s on 16 vCPUs (AMD EPYC)."]}}